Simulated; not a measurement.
{"conductor": "MoSi2 (C11b)", "space_group": "I4/mmm (139)", "shape": "a free-standing (001) film with both faces ending in Si that, as cut, lies 1.29 Å above the next layer, of Mo", "atoms_in_the_bare_cut's_repeat": "Mo2Si4", "cover_on_the_upper_face": "F", "nominal_thickness_nm_at_r²SCAN's_lattice": 0.78, "series": ["The (001) films of MoSi2 (C11b) with both faces ending in Si that, as cut, lies 1.29 Å above the next layer, of Mo, with F on the upper face", "Covers on the 0.78 nm (001) film of MoSi2 (C11b) with both faces ending in Si that, as cut, lies 1.29 Å above the next layer, of Mo"], "about": "The ballistic conductance counts the channels that are open along the current, with the atoms at rest. It's the most that this perfect periodic structure could pass, with ideal contacts, and isn't a resistivity: a real line conducts far less once it's longer than a mean free path, and roughness can scatter its surface's states most.", "method": "Plane-wave PAW DFT in VASP, in r²SCAN, PBEsol and RPBE, at 450 eV, with the datasets F, Si and Mo_pv, about 13 Å of vacuum and no dipole correction. The structure is r²SCAN's, and in PBEsol and RPBE it's scaled evenly to that method's own bulk volume, without being relaxed again. The self-consistent run, which gives the work function, has a Gaussian smearing of 0.06 eV, and k-points that span 60 Å or more. In its fixed potential we took the bands and their slopes at 459 k-points in r²SCAN, on a mesh that is 2 times as fine near the Fermi level. Our own script then continued each level linearly across its cell of that mesh, found the chemical potential at 300 K, and averaged the number of open channels over the electrons' energies. The bulk's values are calculated likewise, along the same direction. The nominal thickness is that of a layer that holds the conductor's atoms at the bulk's mean volume for an atom. The adsorption energy is over the bare film and half of a molecule of F2, at 0 K and with no zero-point energy, so a negative one binds. 1 fΩ m² is 10⁻¹⁵ Ω m², and one quantum is 77.5 µS.", "structure_found_by": "It's a flat cut through the crystal. It keeps r²SCAN's bulk lattice along its plane, in the shortest repeat. PBEsol relaxed all its atoms, both as cut and from a shaken start with no symmetry. The shaken one ended no lower, to within 4 meV, so r²SCAN then relaxed the other. Longer repeats and other packings weren't searched, so it needn't be the lowest form, and a real film might reconstruct or break up. One F atom in each repeat was then set on the upper face at 6 places in turn, and the whole film was shaken and relaxed in PBEsol. Those ended up to 0.00 eV apart, and r²SCAN relaxed the lowest, in any symmetry that it nearly had and that cost it no energy. Other coverages, other orders and starts beneath the face weren't tried. The cover has one atom in each repeat of the bare film, or 9.7 per nm². It's perfectly ordered, so it changes the bands but scatters nothing. Its atoms lie 3.2 Å apart, in rows that are 3.2 Å apart and run at 0° to [010] and 45° to [110]. r²SCAN's relaxation has 0.1 eV of smearing, and k-points that span 40 Å or more. With those it also tried a start with parallel moments and one with mixed signs. No moment of 0.1 μB stayed that lowers the cell by 3 meV, so the final runs start with no spin.", "tests": "Our sums gave free electrons' exact conductance within 1% in one, two and three dimensions, but they can miscount at a node or a small gap, usually upwards, unless the mesh there is very fine. Several metals' bulk conductances are within about 1% of those that a second code, our DFT code, gave by another method, and CoSi's and CuAl2's within 3%. A finer mesh moved most tested bulks' by at most about 1%. In seven films, of Cu, Ru, Mo, NiAl, MoP, CoSi and NbAs, a cutoff of 600 eV, 5 Å more vacuum, denser k-points or a finer mesh for the bands moved r²SCAN's conductance by at most 1.1%, its excess energy by 0.4% and its work function by 0.03 eV (0.7%). ", "lab_check": "The conductance hasn't been checked against measurements. The work functions missed our check, on 24 clean faces of ten elements, in films of 1.5 nm or more, against Derry, Kern and Worth's recommended values (as arXiv:1902.07811 quotes them). On average r²SCAN's were 0.28 eV (5.9%) off, PBEsol's 0.20 eV (4.2%) and RPBE's 0.41 eV (8.7%), mostly too low, where our mark was 5%. Their changes between faces were 38 to 43% off, against a mark of 35%, though about 89% had the right sign.", "doubts": ["Some of these results are doubtful; see the notes after them."], "results": {"r²SCAN": {"ballistic_conductance_along": {"[010]": {"in_quanta_of_2e2_over_h_per_nm_of_width": 5.07, "per_area_of_the_cross_section_per_fOhm_m2": 0.502, "the_bulk's_per_fOhm_m2": 0.108, "over_the_bulk's": 4.64, "over_the_bare_film's": 1.58, "quanta_with_the_chemical_potential_shifted_by_eV": {"-0.2": 5.01, "-0.1": 4.8, "+0.1": 5.9, "+0.2": 6.88}, "conductivity_over_the_bulk's_if_all_states_had_one_lifetime": 3.32}, "[110]": {"in_quanta_of_2e2_over_h_per_nm_of_width": 4.99, "per_area_of_the_cross_section_per_fOhm_m2": 0.494, "the_bulk's_per_fOhm_m2": 0.113, "over_the_bulk's": 4.39, "over_the_bare_film's": 1.52, "quanta_with_the_chemical_potential_shifted_by_eV": {"-0.2": 4.6, "-0.1": 4.53, "+0.1": 6.02, "+0.2": 6.58}, "conductivity_over_the_bulk's_if_all_states_had_one_lifetime": 3.32}}, "density_of_states_at_the_chemical_potential_per_eV_and_atom_of_the_conductor": 0.378, "the_bulk's_density_of_states": 0.0679, "mean_of_the_two_faces'_work_functions_eV": 5.49, "adsorption_energy_eV_per_atom": -4.53}, "PBEsol": {"lengths_scaled_by": 0.9975, "ballistic_conductance_along": {"[010]": {"in_quanta_of_2e2_over_h_per_nm_of_width": 5.98, "per_area_of_the_cross_section_per_fOhm_m2": 0.594, "the_bulk's_per_fOhm_m2": 0.118, "over_the_bulk's": 5.04, "over_the_bare_film's": 1.43, "quanta_with_the_chemical_potential_shifted_by_eV": {"-0.2": 5.36, "-0.1": 5.2, "+0.1": 8.03, "+0.2": 5.88}, "conductivity_over_the_bulk's_if_all_states_had_one_lifetime": 3.22}, "[110]": {"in_quanta_of_2e2_over_h_per_nm_of_width": 5.75, "per_area_of_the_cross_section_per_fOhm_m2": 0.571, "the_bulk's_per_fOhm_m2": 0.122, "over_the_bulk's": 4.69, "over_the_bare_film's": 1.38, "quanta_with_the_chemical_potential_shifted_by_eV": {"-0.2": 4.79, "-0.1": 4.83, "+0.1": 7.52, "+0.2": 5.59}, "conductivity_over_the_bulk's_if_all_states_had_one_lifetime": 3.22}}, "density_of_states_at_the_chemical_potential_per_eV_and_atom_of_the_conductor": 0.561, "the_bulk's_density_of_states": 0.0801, "mean_of_the_two_faces'_work_functions_eV": 5.38, "adsorption_energy_eV_per_atom": -4.33}, "RPBE": {"lengths_scaled_by": 1.0085, "ballistic_conductance_along": {"[010]": {"in_quanta_of_2e2_over_h_per_nm_of_width": 5.76, "per_area_of_the_cross_section_per_fOhm_m2": 0.566, "the_bulk's_per_fOhm_m2": 0.112, "over_the_bulk's": 5.08, "over_the_bare_film's": 1.67, "quanta_with_the_chemical_potential_shifted_by_eV": {"-0.2": 5.19, "-0.1": 5.18, "+0.1": 7.85, "+0.2": 5.81}, "conductivity_over_the_bulk's_if_all_states_had_one_lifetime": 3.35}, "[110]": {"in_quanta_of_2e2_over_h_per_nm_of_width": 5.59, "per_area_of_the_cross_section_per_fOhm_m2": 0.549, "the_bulk's_per_fOhm_m2": 0.116, "over_the_bulk's": 4.74, "over_the_bare_film's": 1.59, "quanta_with_the_chemical_potential_shifted_by_eV": {"-0.2": 4.64, "-0.1": 4.82, "+0.1": 7.37, "+0.2": 5.49}, "conductivity_over_the_bulk's_if_all_states_had_one_lifetime": 3.35}}, "density_of_states_at_the_chemical_potential_per_eV_and_atom_of_the_conductor": 0.533, "the_bulk's_density_of_states": 0.0802, "mean_of_the_two_faces'_work_functions_eV": 5.33, "adsorption_energy_eV_per_atom": -4.1}}, "agreement_on_the_conductance_per_area": {"[010]": {"range_across_methods_as_percent_of_their_mean": 16, "it_is": "above the bulk's in every method"}, "[110]": {"range_across_methods_as_percent_of_their_mean": 14, "it_is": "above the bulk's in every method"}}, "inside_the_film": {"about": "In r²SCAN. The shares of the conductance along [010] weigh each state by its projections on the atoms' spheres, which favour d orbitals.", "layers": 6, "spacings_of_the_top_layers_in_the_bulk_and_here_A": [[1.288, 1.288], [1.288, 1.285], [1.334, 1.276]], "the_cover": {"atoms_per_nm2": 9.7, "height_over_the_conductor's_highest_atom_A": 1.6, "bonds_within_1.25_times_its_shortest_A": {"Si": [1.6]}, "percent_of_the_conductance": 2.0}, "percent_of_the_conductance_by_layer_from_the_top": [["Si", 3.3], ["Mo", 41.5], ["Si", 2.3], ["Si", 1.4], ["Mo", 40.3], ["Si", 9.2]]}, "structure_in_r²SCAN": {"repeat_A": [[3.2033, 0.0, 0.0], [0.0, 3.2033, 0.0]], "currents'_directions": {"[010]": [1.0, 0.0, 0.0], "[110]": [0.707, -0.707, 0.0]}, "atoms_A": [["Si", 1.376, 1.378, 7.431], ["Mo", -0.226, -0.224, 8.645], ["Si", 1.376, 1.378, 9.932], ["Si", -0.226, -0.224, 11.208], ["Mo", 1.376, 1.378, 12.493], ["Si", -0.226, -0.224, 13.782], ["F", 2.977, 2.98, 15.381]]}, "notes_on_the_results": {"doubts": ["Of the bare film. In r²SCAN, PBEsol and RPBE the conductance changes by over half within 0.1 eV of the chemical potential, so a small error in the levels would move it much."]}, "run_times": ["r²SCAN relaxation of a bulk crystal, in VASP, 2 runs (3 atoms): 66 to 120 s each on 16 vCPUs (AMD EPYC).", "r²SCAN bands of a bulk crystal, in VASP (3 atoms): 1,870 s on 32 vCPUs (AMD EPYC).", "PBEsol relaxation of a bulk crystal, in VASP, 2 runs (3 atoms): 22 to 82 s each on 16 vCPUs (AMD EPYC).", "PBEsol bands of a bulk crystal, in VASP (3 atoms): 636 s on 32 vCPUs (AMD EPYC).", "RPBE relaxation of a bulk crystal, in VASP, 2 runs (3 atoms): 21 to 88 s each on 16 vCPUs (AMD EPYC).", "RPBE bands of a bulk crystal, in VASP (3 atoms): 575 s on 32 vCPUs (AMD EPYC).", "PBEsol relaxation of a film, in VASP, 9 runs (6 to 7 atoms): 38 to 942 s each on 16 vCPUs (AMD EPYC, Intel Xeon).", "r²SCAN relaxation of a film, in VASP, 2 runs (6 to 7 atoms): 68 to 204 s each on 16 vCPUs (AMD EPYC).", "r²SCAN single point of a film, in VASP, 5 runs (6 to 7 atoms): 83 to 242 s each on 16 vCPUs (AMD EPYC, Intel Xeon).", "r²SCAN bands of a film, in VASP, 2 runs (6 to 7 atoms): 638 to 1,078 s each on 16 vCPUs (AMD EPYC, Intel Xeon).", "r²SCAN single point of a bulk crystal, in VASP (3 atoms): 104 s on 16 vCPUs (Intel Xeon).", "PBEsol bands of a film, in VASP, 2 runs (6 to 7 atoms): 238 to 421 s each on 16 vCPUs (AMD EPYC, Intel Xeon).", "PBEsol single point of a bulk crystal, in VASP (3 atoms): 59 s on 16 vCPUs (Intel Xeon).", "RPBE bands of a film, in VASP, 2 runs (6 to 7 atoms): 397 to 476 s each on 16 vCPUs (AMD EPYC).", "RPBE single point of a bulk crystal, in VASP (3 atoms): 60 s on 16 vCPUs (Intel Xeon).", "PBEsol relaxation of a film, in VASP, which ended unfinished, 2 runs (7 atoms): 798 to 1,131 s each on 16 vCPUs (AMD EPYC).", "r²SCAN relaxation of a molecule, in VASP, 2 runs (2 atoms): 22 to 31 s each on 16 vCPUs (AMD EPYC).", "r²SCAN single point of a molecule, in VASP (2 atoms): 42 s on 16 vCPUs (AMD EPYC).", "PBEsol single point of a film, in VASP (6 atoms): 58 s on 16 vCPUs (AMD EPYC).", "PBEsol relaxation of a molecule, in VASP, 2 runs (2 atoms): 6 to 47 s each on 16 vCPUs (AMD EPYC).", "PBEsol single point of a molecule, in VASP (2 atoms): 12 s on 16 vCPUs (AMD EPYC).", "RPBE single point of a film, in VASP (6 atoms): 66 s on 16 vCPUs (AMD EPYC).", "RPBE relaxation of a molecule, in VASP, 2 runs (2 atoms): 8 to 17 s each on 16 vCPUs (AMD EPYC).", "RPBE single point of a molecule, in VASP (2 atoms): 12 s on 16 vCPUs (AMD EPYC)."]}